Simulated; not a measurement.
{"formula": "CsTbBeSe3", "space_group": "Cmcm", "property": "effective masses", "method": {"name": "r²SCAN+rVV10 without spin–orbit coupling or phonons, as the bare bands' conductivity masses, averaged over each edge's carriers at 300 K", "program": "Our DFT code and BoltzTraP2 26.3.1", "known_error": "We have no test with 4f electrons in the core, and in our tests against HSE06 with spin–orbit coupling, r²SCAN's mean masses were 8% off for the electrons of 12 semiconductors and 13% off for the holes of nine, which were mostly too light."}, "notes": ["A carrier's mass is the harmonic mean over directions.", "The distance to the next band is the least at one k-point, among the states within 0.1 eV of the edge.", "Real 4f levels, which are left out, can lie within the gap, and then take the place of a band edge.", "Coordinates of k are in the reciprocal axes of the conventional cell.", "The remaining notes are on the crystal's structure and ground state.", "Tb is calculated as trivalent, with its 4f electrons held in the core, so their moment and levels are left out. Its PAW file is pslibrary's, regenerated with an added f projector that was set by agreement with VASP.", "The gap in r²SCAN+rVV10 is usually too narrow, but the 4f levels that are left out, above all Pr's and Tb's, can really lie inside a wide gap, and make the real one narrower still."], "values": {"electron_mass_mₑ": 0.58, "electron_masses_by_direction_mₑ": {"along a": 0.27, "along c": 1.3, "along b": 1.3}, "electron_density_of_states_mass_mₑ": 0.74, "effective_density_of_conduction_states_at_300_K_per_cm3": 1.6e+19, "conduction_bottom_at": "zone-boundary point k = (0, 1, 0)", "distance_to_the_next_conduction_band_eV": 0.3, "hole_mass_mₑ": 0.68, "hole_masses_by_direction_mₑ": {"along a": 0.25, "along c": 3.5, "along b": 5.1}, "hole_density_of_states_mass_mₑ": 1.4, "effective_density_of_valence_states_at_300_K_per_cm3": 4e+19, "valence_top_at": "Γ", "distance_to_the_next_valence_band_eV": 0.0}, "structure": {"cell": {"a": 4.035, "b": 15.787, "c": 10.812}, "sites": [["Cs", "4c", 0, 0.2634, 0.25], ["Tb", "4a", 0, 0, 0], ["Be", "4c", 0, 0.5423, 0.25], ["Se", "4c", 0, 0.9525, 0.25], ["Se", "8f", 0, 0.3836, 0.5749]], "relaxed_in": "r²SCAN+rVV10", "starting_structure": "a calculated one, made by putting other elements into a structure from the Materials Project or the Crystallography Open Database and relaxing it with the learned potential PET-OMat"}, "ground_state": {"method": "r²SCAN+rVV10", "program": "our DFT code", "energy_above_hull_meV_per_atom": 22, "magnetic_order_without_4f_moments": "none"}, "run_times": {"this_property": ["Our DFT code, r²SCAN+rVV10 single point with band energies, 6 runs (12 atoms, 48 k-points): from 7 s (bands at 246 k-points) to 24 s (bands at 164 k-points) on 16 vCPUs, summing to 99 s.", "BoltzTraP2, band interpolation and Boltzmann transport (12 atoms, 6 bands, 676 irreducible k-points): 13 s on 4 vCPUs (Intel Xeon).", "Together these used 27 vCPU-minutes."]}}